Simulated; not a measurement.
{"property": "XPS core-level shifts at a defect", "host": "zinc-blende GaAs", "formula": "GaAs", "space_group": "F-43m", "defect": "an interstitial Li", "symbol": "Li_i(+1)", "charge": 1, "series": ["Core-level shifts of Li in zinc-blende GaAs", "Core-level shifts of the host's atoms around an interstitial guest in zinc-blende GaAs"], "method": "Every value is calculated by DFT, and not measured, in the plane-wave PAW program VASP 6.6.1. The cell has 216 sites, on a lattice from r²SCAN in our DFT code, with one mean-value k-point, a cutoff of 410 eV, a finer grid for the density than usual and the PAW files As_GW, Ga_GW and Li_GW. The Ga that gets a hole has Ga_d_GW instead, whose d shell is in the valence, both with the hole and without, but not in the relaxation or the table of atoms. The start is the lowest state of this charge in an earlier search of many sites, shapes and spins, in r²SCAN and HSE06. Its relaxation is in the meta-GGA r²SCAN, as a closed shell. That state's bonds, charges and core levels are used to choose at most three atoms, within 5.5 Å of the defect. On that structure, r²SCAN, the screened hybrid HSE06 and the GGA PBEsol give each one's binding energy as the difference of two total energies (ΔSCF), without and with a whole core hole. Its electron leaves the cell, the valence electrons relax, and the atoms and the other core electrons are held. The hole has no spin, and there is no spin–orbit coupling. Such an energy holds a constant of the PAW file, so only its shift is given, from a reference in the same supercell. Our own code aligns each cell with the perfect one by its far atoms' core levels, and takes out the potential of a charged defect's images, as Kumagai and Oba's point charges (Phys. Rev. B 89, 195205) in the crystal's calculated static permittivity. Bader charges are from critic2, with the smooth valence density summed in the whole density's basins, so they can differ from all-electron ones. The warm-ups start from neutral atoms' density, which in a charged cell draws a harmless warning from VASP's mixer (BRMIX).", "definitions": "A positive shift is to a higher binding energy. It's that between two peaks of one sample, with one Fermi level, in the limit of few defects. A defect that moves the Fermi level also moves all the peaks together, which isn't counted. A charged defect's own potential is counted, with no screening by free carriers or by a nearby defect of the other sign. The initial-state part is from the Kohn–Sham core level in the ground state, and the screening part is the rest, which is negative where the electrons screen the hole better than at the reference. The final state is the one that an SCF with a closed shell reached, and there are no satellites, widths or intensities. Few atoms lie beside a dilute defect, so a shift doesn't show that its peak could be seen. A small v is a vacancy.", "lab_check": "This method missed its lab check, whose mark was a mean miss of 25%. On 36 shifts of a host's atom with one or two known bonds changed, r²SCAN's mean miss was 0.63 eV, or 56% of the measured shifts' mean size (59% in HSE06 and 52% in PBEsol). Of the 34 that were measured at 0.3 eV or more, it gave 33 the right sign and 1 almost no shift, but it gave the smaller shift of Si–H in silicon the wrong sign. All are lines of O, C, Si, Ge or As, so no metal's line was checked, and none was measured at a lone defect in a bulk crystal. They are of the same bond at a surface, at an interface or in a film, where its strain, screening and charge differ. Our shift was too large in 13 of the 14 where our defect was charged (mostly O–H), and too small in 15 of the 22 where it was neutral. On 6 shifts between two forms of a guest, mostly in heavily doped or implanted samples, r²SCAN's mean miss was 2.55 eV (89%), with every sign right. Most of that miss is from two shifts in SiO₂ between forms of opposite charge, which it made about 2.5 times too large.", "known_error": "In our tests in r²SCAN, a cell about twice as large moved 35 shifts at 16 charged defects by a mean 0.02 eV (1.5% of their mean size) and at most 0.08, and 12 shifts at 6 neutral ones by a mean 0.04 eV (6%) and at most 0.15, at a deep defect in silicon. A cutoff of 600 eV with harder PAW files for the light elements moved 20 shifts by a mean 0.01 eV (0.7%). Like atoms' core levels in the perfect cells differ by up to 0.04 eV, and mostly by under 0.01, so a shift of under 0.1 eV means little. Searching 61 defects again, with three times the random moves, found a lower state at 7 of their 183 stable charges (4%).", "notes": ["With one k-point, atoms that should be alike beside a deep defect in silicon can differ in their places and shifts, and the most shifted of them is the one given. This host's narrow gap probably gives it the same error.", "This PAW file for As freezes the shallow 3d shell that holds the hole, which can put its shifts off, above all beside O or F. "], "lines": [{"line": "Li 1s", "atom": "Li1", "which": "the defect's own Li", "neighbours_in_r²SCAN": "4 As at 2.50 Å and 6 Ga at 2.89 Å", "Bader_charge_in_r²SCAN_e": 0.84, "against": "the line of Li_Ga(-2) in the same crystal", "note": "With the hole in the reference the far atoms feel only part of the charge that they do of a hole in the perfect crystal (70% in PBEsol). So some charge may have fallen towards that hole, or another final state may lie close by, and this shift is less sure.", "shift_eV": {"r²SCAN": 3.06, "HSE06": 3.12, "PBEsol": 2.76}, "agreement_between_methods": "The three methods agree on the sign. They span 0.36 eV, or 12% of their mean size.", "parts_in_r²SCAN_eV": {"initial_state": 2.94, "screening": 0.12}, "alignment_and_images_included_in_r²SCAN_eV": 0.55, "reference_sites_in_r²SCAN": [{"neighbours": "4 As at 2.42 Å", "Bader_charge_e": 0.81}], "shift_in_r²SCAN_in_a_cell_of_440_sites_eV": 3.09}, {"line": "As 3d", "atom": "As4", "which": "the As whose bonds the defect changes most, or one of several such, which is on or near a site of its own, 2.5 Å from the nearest part of the defect", "neighbours_in_r²SCAN": "4 Ga at 2.48 to 2.50 Å and 1 Li at 2.50 Å", "Bader_charge_in_r²SCAN_e": -0.81, "against": "the line of As in the perfect crystal", "shift_eV": {"r²SCAN": 0.35, "HSE06": 0.35, "PBEsol": 0.32}, "agreement_between_methods": "The three methods agree on the sign. They span 0.03 eV, or 9% of their mean size.", "parts_in_r²SCAN_eV": {"initial_state": 0.36, "screening": -0.01}, "alignment_and_images_included_in_r²SCAN_eV": 0.17, "reference_sites_in_r²SCAN": [{"neighbours": "4 Ga at 2.45 Å", "Bader_charge_e": -0.67}], "shift_in_r²SCAN_in_a_cell_of_440_sites_eV": 0.36}, {"line": "Ga 2p", "atom": "Ga7", "which": "of the Ga at and around the defect, the one with the largest initial-state shift, which is on or near a site of its own, 2.9 Å from the nearest part of the defect", "neighbours_in_r²SCAN": "4 As at 2.44 to 2.50 Å and 1 Li at 2.89 Å", "Bader_charge_in_r²SCAN_e": 0.63, "against": "the line of Ga in the perfect crystal", "shift_eV": {"r²SCAN": 0.32, "HSE06": 0.33, "PBEsol": 0.3}, "agreement_between_methods": "The three methods agree on the sign. They span 0.03 eV, or 9% of their mean size.", "parts_in_r²SCAN_eV": {"initial_state": 0.33, "screening": -0.01}, "alignment_and_images_included_in_r²SCAN_eV": 0.17, "reference_sites_in_r²SCAN": [{"neighbours": "4 As at 2.45 Å", "Bader_charge_e": 0.67}], "shift_in_r²SCAN_in_a_cell_of_440_sites_eV": 0.33}], "structure_in_r²SCAN": {"shape": "One Li lies between the sites, with 4 As at 2.50 Å and 6 Ga at 2.89 Å.", "largest_force_eV_per_Å": 0.01, "triplet_above_the_closed_shell_at_this_structure_and_k_point_eV": 1.54, "nearest_and_most_shifted_atoms": {"columns": "atom, x, y and z (Å from the defect's middle), Bader charge (e), and initial-state shift (eV; As 3d, Ga 2p and Li 1s) from its own site in the perfect crystal, or for one of the defect's own atoms from its reference. The initial-state shifts of Ga are rough here, with the d shell frozen, which has moved them by up to 0.6 eV, or more than their size", "rows": ["Li1 0.000 0.000 0.000 +0.84 +2.94", "As2 -1.440 -1.443 -1.441 -0.81 +0.36", "As3 1.444 1.439 -1.442 -0.81 +0.36", "As4 -1.440 1.441 1.445 -0.81 +0.36", "As5 1.445 -1.446 1.444 -0.81 +0.36", "Ga6 0.002 2.888 0.001 +0.63 +0.35", "Ga7 -2.888 -0.002 0.003 +0.63 +0.35", "Ga8 0.004 -0.003 -2.891 +0.63 +0.34", "Ga9 0.003 -0.003 2.892 +0.63 +0.35", "Ga10 2.892 -0.004 0.001 +0.63 +0.35", "Ga11 0.003 -2.893 0.000 +0.63 +0.35", "As12 -1.422 4.259 -1.425 -0.66 +0.21", "As13 -4.259 1.422 -1.424 -0.66 +0.21", "As14 1.427 4.258 1.426 -0.66 +0.21", "As15 -1.422 1.421 -4.262 -0.66 +0.21", "As16 -4.259 -1.429 1.426 -0.66 +0.21"]}, "references": {"Li_Ga(-2)": "One Li lies on a 4-fold site of Ga, with 4 As at 2.42 Å."}, "primitive_cell_Å": ["2.8340 -2.8341 0.0000", "-2.8340 0.0000 -2.8340", "2.8340 2.8341 0.0000"], "supercell_matrix": [[3, 6, 3], [3, 0, 3], [3, 0, -3]], "nearest_image_Å": 17}, "run_times": ["r²SCAN relaxation in VASP, with core levels and a triplet's single point, 2 runs (216 to 217 atoms): 886 to 1,471 s each on 16 vCPUs (AMD EPYC).", "r²SCAN relaxation of the perfect cell in VASP, with core levels (216 atoms): 655 s on 16 vCPUs (AMD EPYC).", "r²SCAN single point in VASP, and its Bader charges in critic2, 3 runs (216 to 217 atoms): 976 to 1,064 s each on 16 vCPUs (AMD EPYC).", "r²SCAN single points without a core hole and with each, in VASP, from a semilocal warm-up, 5 runs (216 to 217 atoms): 730 to 1,944 s each on 16 vCPUs (AMD EPYC).", "HSE06 single point without a core hole, in VASP, from a semilocal warm-up, 5 runs (216 to 217 atoms): 1,531 to 3,172 s each on 16 vCPUs (AMD EPYC, Intel Xeon).", "HSE06 single point with a core hole, in VASP, from a semilocal warm-up, 6 runs (216 to 217 atoms): 1,613 to 3,170 s each on 16 vCPUs (AMD EPYC, Intel Xeon).", "PBEsol single points without a core hole and with each, in VASP, from a semilocal warm-up, 5 runs (216 to 217 atoms): 430 to 678 s each on 16 vCPUs (AMD EPYC, Intel Xeon).", "PBEsol single point without a core hole, in VASP, from a semilocal warm-up (216 atoms): 140 s on 16 vCPUs (Intel Xeon).", "r²SCAN relaxation in VASP, with core levels and a triplet's single point, 2 runs (440 to 441 atoms): 2,628 to 4,345 s each on 32 vCPUs (AMD EPYC, Intel Xeon).", "r²SCAN relaxation of the perfect cell in VASP, with core levels (440 atoms): 1,976 s on 32 vCPUs (AMD EPYC).", "r²SCAN single points without a core hole and with each, in VASP, from a semilocal warm-up, 5 runs (440 to 441 atoms): 3,343 to 5,381 s each on 32 vCPUs (AMD EPYC)."]}